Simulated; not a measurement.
{"subject": "Segregation of P in place of Al to the Σ3 (112)[1-10] symmetric tilt boundary of IrAl (CsCl type)", "series": ["Guests in place of Al at the Σ3 (112)[1-10] symmetric tilt boundary of IrAl (CsCl type), in which the guest changes", "P in place of Al at the grain boundaries of IrAl (CsCl type), in which the boundary changes"], "method": "Plane-wave PAW r²SCAN, at a cutoff of 570 eV, with no spin–orbit coupling, zero-point energy or entropy. The periodic cell has 160 sites and one guest for every 0.88 nm² of the boundary, 9.9 Å from its images. Its size is fixed, and its second boundary, whose atoms are held, is 12.4 Å away. The learned potential PET-MAD proposed forms at the boundary from 30 starts. r²SCAN relaxed 3 of those forms, mostly the likeliest to be lowest. The perfect crystal, in a cell of 128 sites, was searched likewise. Throughout, the perfect crystal included, the guest replaces one Al atom. It may prefer another sort of site, which isn't compared here. A guest beside a vacancy wasn't tried, and a large one may lie lower there. Relaxations ran to 0.015 eV/Å, looser than the program's default, on 4 k-points with a Gaussian smearing of 0.25 eV. Each energy is a single point on 27 k-points, at a smearing of 0.15 eV, with a search for lower electronic states, extrapolated to no smearing. In those the program solves a few k-points and interpolates to the rest, which isn't its default, and the search's trials take a coarser mesh. The other cells' meshes are about as dense. The other methods are such single points on r²SCAN's lowest structures, scaled to their own volume of IrAl: PBEsol (330 eV, lengths × 0.9984) and RPBE (330 eV, lengths × 1.0128). Neighbours are an element's atoms up to 1.25 times as far as its nearest. A segregation energy is a form's energy less that of the guest's lowest form in the perfect crystal, so a negative one means that the boundary binds it. Whether the guest would dissolve or precipitate isn't tested.", "known_errors": "In our tests on 6 cases in conducting compounds, twice the area moved the lowest segregation energy by 0.03 eV on average (3% of the mean size, and at most 0.05 eV), and the change in the work of separation by 0.02 eV on average (2% of the mean size, and at most 0.03 eV). Harder searches on other potentials found a form over 0.05 eV lower, in the bulk or at the boundary, in 1 of 20 random cases, and on the faces in 1 of 20. The wider cells were of NiAl, RuAl and TiN, the searches were in those, ZrN and TaN, and neither had a silicide or an antisite. Perfect IrAl is barely stable against vacancies, and in r²SCAN slightly unstable. ", "lab_check": "Too few measurements could be compared to pass or fail our segregation energies in conducting compounds. Against the only one, a loosely measured free energy in NiAl, r²SCAN bound the guest too strongly, by 438% of the measured size.", "clean_boundary": {"method": "r²SCAN", "crystal": "CsCl type", "sigma": 3, "disorientation_deg": 60.0, "energy_J_m2": 0.603, "excess_volume_A": 0.17, "work_of_separation_J_m2": 4.16, "roomiest_hole_radius_A": 1.9, "roomiest_hole_radius_in_the_bulk_A": 1.67, "repeat_in_coincidence_cells": 1, "found_by": "A search of 1,282 trials on interatomic potentials, ranked by the learned PET-MAD, varied the grains' slide, the boundary's number of atoms and its repeat, at the crystal's composition. r²SCAN relaxed the lowest candidates, and this is the lowest of those that ended soundly, or the simplest that ties with it."}, "in_the_perfect_crystal": [{"form": "in place of Al", "r²SCAN": {"site_without_the_guest": {"neighbours": "8 Ir at a mean 2.59 Å and 6 Al at a mean 2.99 Å", "Voronoi_volume_A3": 13.4}, "guest_to_neighbours_A": {"Ir": [2.55, 2.55, 2.55, 2.55, 2.55, 2.55, 2.55, 2.55], "Al": [3.03, 3.03, 3.03, 3.03, 3.03, 3.03]}, "guest_Voronoi_volume_A3": 13.1, "largest_move_of_the_host_A": 0.04, "guest_Bader_charge_e": 0.1}}], "at_the_boundary": [{"form": "in place of Al, 1.3 Å from the plane", "such_places_per_nm2": 9.11, "r²SCAN": {"site_without_the_guest": {"neighbours": "7 Ir at a mean 2.60 Å and 6 Al at a mean 2.94 Å", "Voronoi_volume_A3": 13.9}, "guest_to_neighbours_A": {"Ir": [2.45, 2.49, 2.49, 2.51, 2.53, 2.6, 2.6], "Al": [2.65, 2.97, 2.98, 3.1, 3.14, 3.14]}, "guest_Voronoi_volume_A3": 13.2, "largest_move_of_the_host_A": 0.18, "guest_Bader_charge_e": -0.04, "segregation_energy_eV": -1.18}}, {"form": "in place of Al, 1.9 Å from the plane (the tightest site)", "such_places_per_nm2": 9.11, "r²SCAN": {"site_without_the_guest": {"neighbours": "8 Ir at a mean 2.60 Å and 6 Al at a mean 3.00 Å", "Voronoi_volume_A3": 13.5}, "guest_off_that_site_A": 0.64, "guest_to_neighbours_A": {"Ir": [2.29, 2.29, 2.3, 2.35], "Al": [2.72, 2.73, 2.74]}, "guest_Voronoi_volume_A3": 13.2, "largest_move_of_the_host_A": 0.32, "guest_Bader_charge_e": 0.02, "segregation_energy_eV": -0.8}}, {"form": "in place of Al, on the plane (the roomiest site)", "such_places_per_nm2": 4.56, "r²SCAN": {"site_without_the_guest": {"neighbours": "8 Ir at a mean 2.65 Å and 6 Al at a mean 3.04 Å", "Voronoi_volume_A3": 14.3}, "guest_off_that_site_A": 0.31, "guest_to_neighbours_A": {"Ir": [2.41, 2.42, 2.49, 2.51, 2.67, 2.7, 2.93, 2.94], "Al": [2.87, 2.88, 3.12, 3.13, 3.25, 3.26]}, "guest_Voronoi_volume_A3": 14.0, "largest_move_of_the_host_A": 0.11, "guest_Bader_charge_e": 0.0, "segregation_energy_eV": -0.49}}], "lowest_form": {"segregation_energy_eV": {"r²SCAN": -1.18, "PBEsol": -0.94, "RPBE": -0.88}, "agreement": "The methods agree on the sign. In r²SCAN, PBEsol and RPBE the boundary binds the guest. They span 0.30 eV, or 25% of the largest."}, "cohesion": {"method": "The cell is parted at a cut whose work is within 3% of the least that was found for the clean boundary, by 13 Å of vacuum, with a dipole correction, and relaxed. The change in the work of separation is the guest's energy on the faces less that in its lowest form at the boundary (Rice and Wang's measure), so a positive one strengthens it and a negative one embrittles it. This is ideal brittle parting, with no plasticity, and it matters only as far as the guest gathers there. r²SCAN relaxed 3 of the potential's forms on the faces.", "lab_check": "Too few measurements could be compared to pass or fail our changes to cohesion in conducting compounds. r²SCAN had the right sign for 0 of 2 guests that mechanical tests find to strengthen NiAl's boundaries, or for 2 of 2 with the guest left where the cut finds it. No other compound was checked.", "with_the_guest_in_its_lowest_form_on_or_just_under_either_face": {"form": "in place of Al, 0.2 Å beneath the outermost plane of a face that ends in Al and Ir", "r²SCAN": {"site_without_the_guest": {"neighbours": "7 Ir at a mean 2.62 Å and 5 Al at a mean 3.00 Å"}, "guest_off_that_site_A": 0.89, "guest_to_neighbours_A": {"Ir": [2.23, 2.24, 2.3], "Al": [2.7, 2.71]}, "largest_move_of_the_host_A": 0.21, "guest_Bader_charge_e": 0.07, "change_in_work_function_eV": -0.05, "segregation_energy_eV": -3.65}, "change_in_work_of_separation_eV_per_guest": {"r²SCAN": -2.46, "PBEsol": -2.06, "RPBE": -2.1}, "at_this_coverage": {"r²SCAN": {"J_m2": -0.45, "percent_of_the_clean_work": -10.8}}, "agreement": "The methods agree on the sign. In r²SCAN, PBEsol and RPBE it lowers the work of separation of the boundary. They span 0.40 eV, or 16% of the largest."}, "with_the_guest_left_where_that_cut_finds_it": "the same form"}, "structure": {"about": "The lowest form at the boundary, relaxed in r²SCAN, in Å, from the guest outwards. The boundary is normal to z.", "cell": [[8.467, 5.185, 0.0], [-8.467, 5.185, 0.0], [0.0, 0.0, 24.784]], "atoms": "P 0.00 0.00 0.00; Ir 0.00 -2.45 -0.08; Ir 2.01 -0.75 1.27; Ir -2.01 -0.75 1.27; Ir 0.00 -0.72 -2.40; Ir 0.00 2.53 -0.10; Ir 2.10 0.93 -1.21; Ir -2.11 0.93 -1.21; Al 0.00 0.15 2.65; Al 2.16 -1.65 -1.20; Al -2.16 -1.65 -1.20; Al 0.00 1.85 -2.48; Al 2.14 1.85 1.35; Al -2.14 1.85 1.35; Ir 0.00 -2.46 2.69; Ir 0.00 2.73 2.71; Al 0.00 -3.35 -2.43; Al 2.11 -3.36 1.32; Al -2.12 -3.36 1.32; Al 4.22 0.08 -0.02; Al 2.12 0.12 -3.65; Al -4.22 0.08 -0.02; Al -2.12 0.12 -3.65; Al 2.10 3.55 -1.16; Al -2.10 3.55 -1.16; Ir 2.12 0.99 3.84; Ir -2.12 0.99 3.84; Al -2.11 -1.58 3.81; Al 2.11 -1.58 3.81; Ir 2.11 -2.48 -3.66; Ir -2.12 -2.48 -3.66; Ir 4.24 -2.50 -0.06; Ir -4.25 -2.51 -0.06; Ir 4.24 -0.76 -2.46; Ir -4.25 -0.76 -2.46; Ir 0.00 0.98 -4.88; Al -4.22 0.12 2.65; Al 4.22 0.12 2.65; Ir 2.12 2.71 -3.66; Ir -2.12 2.71 -3.66; Ir 0.00 4.43 -2.45; Al 0.00 -1.61 -4.87; Ir 0.00 -0.71 5.10; Al 0.00 5.17 0.00; Al 4.23 1.82 -2.42; Al -4.23 1.82 -2.42; Al 0.00 1.88 5.07; Ir -4.22 -2.45 2.69; Ir 4.22 -2.45 2.70; Al -2.12 3.60 3.81; Al 2.12 3.60 3.81; Al 0.00 -5.08 2.66; Al 0.00 -3.31 5.07; Al 0.00 3.58 -4.88; Ir 0.00 -4.20 -4.88; Ir 6.28 -0.75 1.32; Ir -6.28 -0.75 1.32; Ir 2.11 -0.74 -6.09; Ir -2.12 -0.74 -6.09; Ir 4.23 0.99 -4.88; Ir -4.24 0.99 -4.88; Ir 6.36 0.96 -1.20; Ir -6.36 0.96 -1.20; Al 2.12 0.15 6.29; Al -2.12 0.15 6.29; Al 4.23 -1.61 -4.88; Al -4.24 -1.61 -4.88; Ir 4.23 -0.72 5.10; Ir -4.23 -0.72 5.10; Al 2.12 1.85 -6.11; Al -2.12 1.85 -6.11; Ir 0.00 4.48 5.10; Al 4.24 1.87 5.06; Al -4.23 1.87 5.07; Ir -2.12 -2.44 6.30; Ir 2.12 -2.44 6.30; Ir 2.12 2.74 6.30; Ir -2.12 2.74 6.30; Al 2.11 -3.33 -6.11; Al -2.12 -3.33 -6.11; Al 6.35 0.12 -3.65; Al -6.36 0.12 -3.65; Al 0.00 0.14 -7.33; Ir -6.35 1.01 3.84; Ir 6.35 1.01 3.84; Ir 0.00 1.02 7.52; Al 0.00 -1.58 7.51; Ir 0.00 -2.46 -7.29; Ir 0.00 2.73 -7.29; Al 0.00 3.61 7.51; Al 4.23 0.14 -7.33; Al -4.24 0.14 -7.33; Ir 0.00 -4.17 7.52; Ir 4.23 1.01 7.52; Ir -4.23 1.01 7.52; Al 4.23 -1.58 7.51; Al -4.23 -1.58 7.51; Ir 4.23 -2.46 -7.30; Ir -4.24 -2.46 -7.30; Ir 6.35 -0.73 -6.10; Ir -6.35 -0.73 -6.10; Ir 2.11 1.01 -8.55; Ir -2.12 1.01 -8.55; Al 0.00 -5.05 -7.33; Al 6.35 0.15 6.28; Al -6.35 0.15 6.28; Al 2.11 -1.59 -8.58; Al -2.12 -1.59 -8.58; Ir 2.11 -0.71 8.74; Ir -2.12 -0.71 8.73; Al 2.12 1.88 8.74; Al -2.12 1.88 8.74; Al 2.11 3.60 -8.58; Al -2.12 3.60 -8.58; Al 2.12 -3.31 8.74; Al -2.12 -3.31 8.74; Ir 0.00 -0.70 -9.71; Al 0.00 1.90 -9.74; Al 0.00 0.16 9.97; Ir 0.00 -2.44 9.93; Al 0.00 -3.28 -9.74; Ir 0.00 2.74 9.93; Ir 4.23 -0.70 -9.71; Ir -4.24 -0.70 -9.71; Ir 0.00 4.48 -9.71; Ir 6.35 1.01 -8.55; Ir -6.35 1.01 -8.55; Al 4.23 1.90 -9.74; Al -4.24 1.90 -9.74; Ir 6.35 -0.71 8.74; Ir -6.35 -0.71 8.74; Al 4.23 0.15 9.97; Al -4.24 0.15 9.97; Ir 4.23 -2.44 9.93; Ir -4.24 -2.44 9.93; Al 0.00 -5.03 9.97; Al 2.11 0.19 -11.07; Al -2.12 0.19 -11.07; Ir 2.11 1.02 11.19; Ir -2.12 1.02 11.19; Al 2.11 -1.58 11.22; Al -2.12 -1.58 11.22; Ir 2.11 -2.41 -11.07; Ir -2.12 -2.41 -11.07; Ir 2.11 2.78 -11.07; Ir -2.12 2.78 -11.07; Al 2.12 3.61 11.22; Al -2.12 3.61 11.22; Ir 0.00 -0.70 12.34; Al 0.00 1.90 12.38; Al 6.35 0.19 -11.07; Al -6.35 0.19 -11.07; Al 0.00 -3.28 12.38; Ir 6.35 1.02 11.19; Ir -6.35 1.02 11.19; Ir 4.23 -0.70 12.34; Ir -4.24 -0.70 12.34; Ir 0.00 4.48 12.34; Al 4.23 1.90 12.38; Al -4.24 1.90 12.38"}, "run_times": ["relaxations with the learned potential PET-MAD, which propose the guest's sites, 3 runs (128 to 160 atoms): 35 to 229 s each on 16 vCPUs (AMD EPYC).", "r²SCAN relaxation, 7 runs (128 to 160 atoms): 139 to 597 s each on 8 vCPUs (AMD EPYC).", "r²SCAN single point, with a search for lower electronic states, in the DFT code, 2 runs (128 to 160 atoms): 34 to 68 s each on one H200.", "r²SCAN single point, with a search for lower electronic states, in the DFT code, 4 runs (128 to 160 atoms): 346 to 1,232 s each on 16 vCPUs (AMD EPYC, Intel Xeon).", "PBEsol stresses of the perfect crystal, for its lattice, in the DFT code (2 atoms): 8 s on 16 vCPUs (AMD EPYC).", "PBEsol single point, with a search for lower electronic states, in the DFT code (128 atoms): 179 s on 16 vCPUs (Intel Xeon).", "PBEsol single point, with a search for lower electronic states, in the DFT code, 5 runs (128 to 160 atoms): 16 to 24 s each on one H200.", "RPBE stresses of the perfect crystal, for its lattice, in the DFT code (2 atoms): 8 s on 16 vCPUs (AMD EPYC).", "RPBE single point, with a search for lower electronic states, in the DFT code (128 atoms): 110 s on 16 vCPUs (AMD EPYC).", "RPBE single point, with a search for lower electronic states, in the DFT code, 5 runs (128 to 160 atoms): 19 to 29 s each on one H200.", "r²SCAN single point, with a search for lower electronic states, in the DFT code, 2 runs (160 atoms): 49 to 74 s each on one H100.", "r²SCAN relaxation, 2 runs (160 atoms): 14 to 16 s each on one H200.", "r²SCAN relaxation, 3 runs (160 atoms): 213 to 324 s each on 16 vCPUs (AMD EPYC)."]}